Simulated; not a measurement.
{"material": "perovskite LaScO₃, as a (111) film at 0% biaxial strain", "wanted": "its permittivity, soft modes and gap, as a capacitor's dielectric", "series": ["perovskite LaScO₃, as a (hkl) film at 0% biaxial strain: the film's plane changes", "perovskite LaMO₃, as a (111) film at 0% biaxial strain: M changes", "perovskite LaScO₃, as a (111) film under biaxial strain: the strain changes", "perovskite AScO₃, as a (111) film at 0% biaxial strain: A changes"], "method": "Plane-wave PAW DFT in VASP 6.6.1 (a patched build, r10), at 0 K and without spin, in a neutral periodic cell, La₄Sc₄O₁₂. It has a cutoff of 600 eV, mostly the GW potentials, a correction for Pulay stress, and 16 k-points, moved a quarter of a step off Γ. The learned potential PET-MAD searched for distortions from 33 shaken starts, and PBEsol relaxed its lowest 2 minima and went on from the lowest. Each functional relaxed the atoms and the lattice itself, and went on downhill wherever a vibration at Γ was unstable, alone or with a strain, whose stiffness was taken from the learned potential. So only distortions with this cell's period were tried. The film is a bulk cell with no surfaces, which can stretch and shear out of its plane. Its strain is counted from the stress-free cell's lattice in the same functional, made cubic at its own volume, and is positive in tension. Force constants are by central differences: along all 57 directions in PBEsol, and along the soft and polar ones (9 in r²SCAN+rVV10 and 9 in the LDA) in the others, with PBEsol's between the rest. Optical permittivities and Born charges are by perturbation theory, which VASP doesn't have for meta-GGAs. So each permittivity that is labelled r²SCAN+rVV10 has that functional's structure and forces, but PBEsol's optical part and Born charges on that structure. For fields of 1 MV/cm, the atoms are relaxed at fixed strain under the field's forces on their zero-field Born charges, with the symmetry that the field leaves. Gaps are on a finer mesh through Γ. A hybrid's is for the r²SCAN+rVV10 structure, as PBEsol's gap there plus the hybrid's change from it on a coarse mesh. The dielectric-dependent hybrid is PBE0 with its share of exact exchange set to 1 over PBEsol's mean optical permittivity there.", "definitions": "Permittivities are relative and at fixed strain, for one domain with classical ions at 0 K, and have no part from moving walls, hopping defects or carriers. a, b and c are the conventional axes of the ideal perovskite structure, as this cell deforms them. Where it shears them, values along a, b and c are along the three perpendicular directions that lie nearest to them. A mean is a third of the trace. A numerical range is for every force constant being 0.1 eV/Å² stiffer or softer, and a permittivity is given as over a value where a direction that carries a dipole is too flat to resolve. The permittivity between two fields is the change in electric displacement over the change in field, each applied to the relaxed cell. An axis's soft mode is the lowest transverse vibration that gives at least a tenth of the ions' permittivity along it, or else the one that gives most. Where several give about a tenth, a slight change in the forces can change which that is. Even with no strain, a film's plane can split equal vibrations, and so their share. Vibrations within 5 per cm of each other count as one. A negative frequency is an imaginary one. A polar distortion is one that allows a polarisation which the ions on their ideal sites wouldn't, and may be only a dopant's off-centring. Shifts are from the nearest ideal sites, less the anions' mean shift. Their polarisation has no part from the electrons, and includes that of the atoms that move around a dopant or vacancy, which isn't ferroelectricity. Space groups hold within 0.012 Å, and coordinations are Hoppe's effective ones. A cell's framework is the bonds of the cations on Sc's sites, up to 1.3 times each one's mean length. The cell counts as its phase while it keeps most of the ideal framework's bonds, gains few others, and keeps roughly its shape, so it may be tilted, distorted, or rebuilt around a dopant.", "known_errors": ["Against measurements, where the first method is judged by marks that were set beforehand. In these checks alone, a cell with any polar distortion counts as having a 1/ε of 0, since none of the measured crystals is ferroelectric.", "1/ε of zirconates, hafnates, scandates and like perovskites at room temperature, in r²SCAN+rVV10, PBEsol and the LDA: 22 values are off by a mean 10%, 13% and 11%, or with signs −2.5%, −8% and −2.3% (mark 20%). That passes.", "1/ε between undoped oxides or their axes, in r²SCAN+rVV10, PBEsol and the LDA: 20 changes are off by 23%, 24% and 26% of their mean size (mark 50%); the sign is right in 20, 20 and 20 of 20 (mark 80%). That passes. Scored again afterwards, with each polar cell's own permittivity: 20 changes are off by 24%, 26% and 26% of their mean size; the sign is right in 20, 19 and 20 of 20.", "Anatase's soft mode under strain, with no measurement on strained rutile, in r²SCAN+rVV10, PBEsol and the LDA: 3 changes are off by 113%, 121% and 62% of their mean size (mark 50%); the sign is right in 3, 3 and 3 of 3 (mark 100%). That misses.", "The permittivity in a field has no check against measurements for such oxides.", "Undoped oxides' soft modes at room temperature, in r²SCAN+rVV10, PBEsol and the LDA: 11 values are off by a mean 17%, 27% and 15%, or with signs −14%, −27% and −9% (mark 15%). That misses.", "Lattice constants from rutile to RuO₂, IrO₂ and SnO₂, in r²SCAN+rVV10, PBEsol and the LDA: 6 changes are off by 10%, 17% and 16% of their mean size (mark 20%); the sign is right in 6, 6 and 6 of 6 (mark 100%). That passes.", "Undoped oxides' lattice constants at room temperature, in r²SCAN+rVV10, PBEsol and the LDA: 12 values are off by a mean 0.2%, 0.3% and 1.2%, or with signs −0.2%, −0.3% and −1.2% (mark 0.5%). That passes.", "Undoped oxides' optical permittivity, which for the first method is PBEsol's on its structure, in r²SCAN+rVV10, PBEsol and the LDA: 7 values are off by a mean 15%, 16% and 15%, or with signs 15%, 16% and 15% (mark 10%). That misses.", "Undoped oxides' gaps, mostly optical ones, in HSE06, the dielectric-dependent hybrid, r²SCAN+rVV10, PBEsol and the LDA: 18 values are off by a mean 8%, 6%, 29%, 42% and 40%, or with signs −2.6%, 3.0%, −29%, −42% and −40% (mark 10%); 11 changes are off by 38%, 20%, 38%, 48% and 43% of their mean size (mark 50%); the sign is right in 10, 11, 10, 9 and 10 of 11 (mark 80%). That passes.", "A ferroelectric cell's permittivity is that of one frozen domain. So a dopant or strain that makes it more polar can lower it here, and yet raise it at room temperature, by bringing the Curie point nearer. No such permittivity has a check against measurements.", "A finer k-mesh moved a soft mode's force constant by up to 0.1 eV/Å² in rutile, anatase and SrTiO₃, which is about 3% of a permittivity of 100, and 30% of one of 1,000. Equivalent axes can differ by as much. Four cases were repeated whole on finer meshes, which moved their gaps by under 1%.", "In the first 63 repeats in Quantum ESPRESSO, with other potentials, PBEsol's 1/ε differed by a median 3%. Soft crystals differed more: KTaO₃'s permittivity was about 330 here and 2,500 there, and BaO's 109 and 75.", "The learned potential slightly favours polar forms. Of the first 135 cells that were searched again from another seed, two ended lower, by 1 and 4 meV per formula unit. "], "static_permittivity_normal_to_the_film": {"r²SCAN+rVV10": 29.7, "PBEsol": 31.3, "LDA": 29.4}, "static_permittivity_along_a_b_c": {"r²SCAN+rVV10": [30.6, 30.6, 30.1], "PBEsol": [32.2, 32.2, 32.8], "LDA": [30.2, 30.2, 30.7]}, "mean_static_permittivity": {"r²SCAN+rVV10": 30.4, "PBEsol": 32.4, "LDA": 30.3}, "principal_static_permittivities": {"r²SCAN+rVV10": [29.5, 30.1, 31.6], "PBEsol": [30.6, 32.8, 33.9], "LDA": [28.8, 30.7, 31.5]}, "optical_permittivity_along_a_b_c": {"PBEsol on the r²SCAN+rVV10 structure": [5.14, 5.14, 4.99], "PBEsol": [5.13, 5.13, 4.97], "LDA": [5.15, 5.15, 5.0]}, "normal to the film": {"static_permittivity's_numerical_range": {"r²SCAN+rVV10": [29.2, 30.3], "PBEsol": [30.7, 32.0], "LDA": [28.9, 30.0]}, "permittivity_between_fields_of_±1_MV_per_cm": {"r²SCAN+rVV10": 29.6, "PBEsol": 31.4, "LDA": 29.5}, "polarisation_gained_in_each_field_uC_per_cm2": {"r²SCAN+rVV10": [2.53, 2.53], "PBEsol": [2.69, 2.69], "LDA": [2.52, 2.52]}, "energy_stored_in_each_field_J_per_cm3": {"r²SCAN+rVV10": [1.25, 1.25], "PBEsol": [1.35, 1.35], "LDA": [1.26, 1.26]}}, "soft_mode_along_a_b_c_per_cm": {"r²SCAN+rVV10": [159, 159, 139], "PBEsol": [153, 153, 131], "LDA": [160, 160, 139]}, "its_share_of_the_ions'_permittivity": {"r²SCAN+rVV10": [0.29, 0.29, 0.59], "PBEsol": [0.29, 0.29, 0.61], "LDA": [0.29, 0.29, 0.6]}, "the_cell's_lowest_and_highest_optical_vibration_per_cm": {"PBEsol": [89, 657]}, "gap_eV": {"r²SCAN+rVV10": 4.46, "PBEsol": 3.88, "LDA": 3.85, "HSE06": 5.82, "dielectric-dependent hybrid": 6.02}, "dielectric-dependent_hybrid's_share_of_exact_exchange": 0.197, "space_group": {"r²SCAN+rVV10": "Pnma", "PBEsol": "Pnma", "LDA": "P2_1/c"}, "a_b_c_A": {"r²SCAN+rVV10": [4.056, 4.056, 4.026], "PBEsol": [4.044, 4.044, 4.009], "LDA": [4.009, 4.009, 3.974]}, "angles_deg": {"r²SCAN+rVV10": [90.0, 90.0, 89.6], "PBEsol": [90.0, 90.0, 89.5], "LDA": [90.0, 90.0, 89.5]}, "volume_per_formula_unit_A3": {"r²SCAN+rVV10": 66.23, "PBEsol": 65.55, "LDA": 63.87}, "mean_polar_shift_of_Sc_along_a_b_c_A": {"r²SCAN+rVV10": [0.0, 0.0, 0.0], "PBEsol": [0.0, 0.0, 0.0], "LDA": [0.0, 0.0, 0.0]}, "mean_angle_at_the_anions_that_join_octahedra_deg": {"r²SCAN+rVV10": 148.8, "PBEsol": 148.0, "LDA": 148.4}, "as_a_film": {"normal_along_a_b_c": [0.58, 0.58, 0.58], "mean_stress_in_the_plane_GPa": {"r²SCAN+rVV10": 1.0, "PBEsol": 1.1, "LDA": 1.1}, "energy_over_the_stress-free_cell_meV_per_formula_unit": {"r²SCAN+rVV10": 3.4, "PBEsol": 4.4, "LDA": 3.4}}, "what_explains_them_in_r²SCAN+rVV10": {"by_element": {"La": {"mean_bond_A": 2.522, "shortest_bond_A": 2.387, "coordination": 6.6, "largest_shift_A": 0.24, "mean_PBEsol_born_charge_along_a_b_c_e": [4.31, 4.31, 3.96]}, "Sc": {"mean_bond_A": 2.101, "shortest_bond_A": 2.096, "coordination": 6.0, "largest_shift_A": 0.0, "mean_PBEsol_born_charge_along_a_b_c_e": [4.06, 4.06, 4.05]}, "O": {"largest_shift_A": 0.59, "mean_PBEsol_born_charge_along_a_b_c_e": [-2.79, -2.79, -2.67]}}, "framework's_bonds": {"ideal": 24, "lost": 0, "new": 0}, "valence_edge": {"over_the_mean_potential_at_the_oxygen_cores_eV": 121.56, "elements'_shares": {"O": 0.95}}, "conduction_edge": {"over_the_mean_potential_at_the_oxygen_cores_eV": 126.02, "elements'_shares": {"Sc": 0.58, "La": 0.37}}}, "changes": {"from": "perovskite LaScO₃, stress-free", "1000 over the mean static permittivity": {"r²SCAN+rVV10": -0.7, "PBEsol": -1.0, "LDA": -0.6, "methods_agree_on_the_sign": "yes"}, "the gap, in eV": {"r²SCAN+rVV10": -0.05, "PBEsol": -0.05, "LDA": -0.04, "HSE06": -0.05, "dielectric-dependent hybrid": -0.04, "methods_agree_on_the_sign": "yes"}}, "r²SCAN+rVV10_structure": {"cell_A": [[4.07, 4.07, -0.031], [4.041, -4.041, 0.0], [-0.029, -0.029, -8.052]], "fractional_positions": {"La": "0.0413 0.0095 0.5000; 0.9587 0.9905 0.0000; 0.5413 0.4905 0.5000; 0.4587 0.5095 0.0000", "Sc": "0.0000 0.5000 0.7500; 0.0000 0.5000 0.2500; 0.5000 0.0000 0.7500; 0.5000 0.0000 0.2500", "O": "0.9690 0.5983 0.5000; 0.0310 0.4017 0.0000; 0.2952 0.2944 0.6981; 0.4690 0.9017 0.5000; 0.2952 0.2944 0.3019; 0.5310 0.0983 0.0000; 0.2048 0.7944 0.8019; 0.2048 0.7944 0.1981; 0.7952 0.2056 0.6981; 0.7048 0.7056 0.8019; 0.7952 0.2056 0.3019; 0.7048 0.7056 0.1981"}}, "notes_on_the_results": {"doubts": ["The functionals end in different space groups, which adds to their differences."]}, "run_times": ["a search with the learned potential PET-MAD, 2 runs (20 atoms): 70 to 92 s each on 16 vCPUs (AMD EPYC).", "PBEsol relaxation in VASP, 5 runs (20 atoms): 188 to 726 s each on 16 vCPUs (AMD EPYC, Intel Xeon).", "PBEsol forces on displaced atoms in VASP, 5 runs (20 atoms): 737 to 1,322 s each on 16 vCPUs (AMD EPYC, Intel Xeon).", "r²SCAN+rVV10 relaxation in VASP, 2 runs (20 atoms): 643 to 929 s each on 16 vCPUs (Intel Xeon).", "PBEsol permittivity and Born charges by perturbation theory in VASP, 3 runs (20 atoms): 666 to 2,696 s each on 16 vCPUs (AMD EPYC).", "r²SCAN+rVV10 forces on displaced atoms in VASP, 4 runs (20 atoms): 772 to 1,093 s each on 16 vCPUs (AMD EPYC, Intel Xeon).", "r²SCAN+rVV10 relaxation under constant forces in VASP (20 atoms): 835 s on 16 vCPUs (AMD EPYC).", "r²SCAN+rVV10 levels on a fine mesh in VASP (20 atoms): 367 s on 16 vCPUs (AMD EPYC).", "PBEsol relaxation under constant forces in VASP (20 atoms): 231 s on 16 vCPUs (AMD EPYC).", "PBEsol levels on a fine mesh in VASP, 3 runs (20 atoms): 169 to 277 s each on 16 vCPUs (AMD EPYC).", "LDA relaxation in VASP, 2 runs (20 atoms): 177 to 294 s each on 16 vCPUs (AMD EPYC, Intel Xeon).", "LDA forces on displaced atoms in VASP, 2 runs (20 atoms): 513 to 759 s each on 16 vCPUs (AMD EPYC).", "LDA permittivity and Born charges by perturbation theory in VASP (20 atoms): 1,394 s on 16 vCPUs (AMD EPYC).", "LDA relaxation under constant forces in VASP (20 atoms): 255 s on 16 vCPUs (AMD EPYC).", "LDA levels on a fine mesh in VASP (20 atoms): 236 s on 16 vCPUs (AMD EPYC).", "HSE06 single point in VASP, 2 runs (20 atoms): 379 to 391 s each on 32 vCPUs (AMD EPYC).", "dielectric-dependent hybrid single point in VASP (20 atoms): 381 s on 32 vCPUs (AMD EPYC)."]}